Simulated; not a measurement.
{"formula": "Ni2Al2Si", "space_group": "Pmmn", "property": "electric field gradients and quadrupole couplings", "method": {"name": "r²SCAN", "program": "our DFT code", "known_error": "In our tests on 74 crystals, 83 quadrupole couplings of various elements lay typically 10% from the measured ones, and within 25% four times in five, though small ones can be far off."}, "notes": ["The gradients are for atoms at rest. Vzz is the tensor's principal value of largest size. A coupling is the size of eQVzz/h, for the isotope's tabulated quadrupole moment Q (Stone, IAEA, INDC(NDS)-0833, 2021). A site's number counts its element's sites in the structure's order."], "caution": "Some of these results are doubtful; see the notes after them.", "values": {"sites": {"Ni1": {"Vzz_1e21_V_per_m2": -0.48, "asymmetry": 0.78, "isotope": "61Ni", "quadrupole_coupling_size_MHz": 1.87, "highest_NQR_line_MHz": 1.03}, "Ni2": {"Vzz_1e21_V_per_m2": -0.44, "asymmetry": 0.92, "isotope": "61Ni", "quadrupole_coupling_size_MHz": 1.71, "highest_NQR_line_MHz": 0.967}, "Al1": {"Vzz_1e21_V_per_m2": 2.46, "asymmetry": 0.42, "Vzz_axis": "along a", "isotope": "27Al", "quadrupole_coupling_size_MHz": 8.73, "highest_NQR_line_MHz": 2.54}, "Al2": {"Vzz_1e21_V_per_m2": 0.58, "asymmetry": 0.41, "Vzz_axis": "along b", "isotope": "27Al", "quadrupole_coupling_size_MHz": 2.07, "highest_NQR_line_MHz": 0.603}, "Si": {"Vzz_1e21_V_per_m2": 3.18, "asymmetry": 0.91}}}, "structure": {"origin_choice": 2, "cell": {"a": 3.907, "b": 3.992, "c": 8.348}, "sites": [["Ni", "2a", 0.25, 0.25, 0.0064], ["Ni", "2a", 0.25, 0.25, 0.3237], ["Al", "2b", 0.25, 0.75, 0.1765], ["Al", "2b", 0.25, 0.75, 0.5037], ["Si", "2b", 0.25, 0.75, 0.8289]], "relaxed_in": "r²SCAN", "starting_structure": "a calculated one from the Alexandria database"}, "ground_state": {"method": "r²SCAN", "program": "our DFT code", "energy_above_hull_meV_per_atom": 57, "magnetic_order": "none"}, "notes_on_the_results": {"notes": ["By Löwdin's projections, Al1's p orbital along the axis of Vzz holds 0.68 electrons, and the two across it 0.81 each on average; Al2's p orbital along the axis of Vzz holds 0.73 electrons, and the two across it 0.76 each on average. These counts move charge from anions to cations, so they compare only between sites with like neighbours, and to about 0.03 electron. In our tests an imbalance of under 0.2 electron followed the gradient poorly.", "The gradient at Ni1 and Ni2 is less sure than the known error says. In our repeats of gradients over 0.3 × 10²¹ V/m² that passed our other checks, our DFT code's and VASP's sizes differed by over a quarter at 17 of 48 sites of Ni and 12 of 44 of Ir, against 4% of all others.", "At Ni1, Ni2 and Si, a coarser mesh of k-points may change the gradient by up to a quarter, or by 0.04 × 10²¹ V/m² where it is small.", "Where the asymmetry is near 1, Vzz's sign and axis say little.", "The remaining notes are on the crystal's structure and ground state.", "The crystal lies 57 meV per atom above another structure of this formula, one from our own calculations in space group P3m1."]}, "run_times": {"this_property": ["Our DFT code, r²SCAN single point with electric field gradients, 2 runs (10 atoms): 15 s (2,940 k-points) and 23 s (1,440 k-points) on 16 vCPUs.", "Our DFT code, r²SCAN single point (10 atoms, 648 k-points): 38 s on 4 vCPUs (Intel Xeon).", "Together these used 13 vCPU-minutes."]}}